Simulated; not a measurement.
{"formula": "LuVO4", "space_group": "I4_1/amd", "property": "relaxed structure and ground state", "method": {"name": "revPBE", "program": "dft", "in_general": "The crystal is relaxed with density functional theory in a plane-wave PAW code, using revPBE, a GGA functional, with spin. DFT starts from a learned potential's guess (PET-MAD or PET-OMat) where that lies near the starting structure, and from the starting structure too where the guess goes far. A few collinear magnetic orders are tried wherever a moment survives, and the relaxation keeps the starting symmetry unless such an order lowers it. All this is at 0 K, for perfectly ordered crystals, without zero-point energy, spin–orbit coupling, a Hubbard U or long-range dispersion forces."}, "values": {"volume_Å3_per_atom": 13.41, "density_g_per_cm3": 5.98, "formation_energy_eV_per_atom": -2.846, "band_gap_eV": 2.91, "least_direct_gap_eV": 2.91, "magnetic_order": "none"}, "structure": {"origin_choice": 2, "cell": {"a": 7.15, "c": 6.295}, "sites": [["Lu", "4a", 0, 0.75, 0.125], ["V", "4b", 0, 0.25, 0.375], ["O", "16h", 0, 0.0641, 0.2004]], "relaxed_in": "revPBE", "starting_structure": "a measured one from the Crystallography Open Database", "before_relaxation": {"space_group": "I4_1/amd", "origin_choice": 2, "cell": {"a": 7.023, "c": 6.23}, "sites": [["Lu", "4a", 0, 0.75, 0.125], ["V", "4b", 0, 0.25, 0.375], ["O", "16h", 0, 0.0638, 0.2039]]}}, "measured": ["Measured at 298 K: a = 7.023 Å and c = 6.230 Å (Patwe et al., American Mineralogist, 2009; COD 9013518). The relaxed volume is 4.7% larger. In the measured cell, the relaxed fractional coordinates put every atom within 0.03 Å of its measured place."], "notes_on_the_results": {"notes": ["Relaxed LuVO₄: space group I4_1/amd, 12 atoms in the primitive cell, 13.41 Å³ per atom, 5.98 g/cm³", "Neighbours: Lu has 8 O (4 at 2.30 and 4 at 2.44 Å) [distorted LuO₈ triangular dodecahedron]. V has 4 O at 1.72 Å [VO₄ tetrahedron, angles 101 to 114°]. O has 1 V at 1.72 Å and 2 Lu at 2.30 and 2.44 Å. The shortest Lu–V distance is 3.15 Å, Lu–Lu 3.91 Å and V–V 3.91 Å.", "Formation energy: −2.846 eV per atom, from hcp Lu (space group P6_3/mmc), bcc V (space group Im-3m) and O₂ molecules.", "Magnetism: no moments survive from a start with parallel spins.", "Band gap (revPBE): 2.91 eV, direct, at Γ."]}, "run_times": {"this_calculation": ["revPBE single point, 2 runs (12 atoms): 8 s (256 k-points) and 27 s (4×4×4 k-mesh, spin-polarised) on 4 vCPUs.", "revPBE relaxation (12 atoms, 4×4×4 k-mesh, 6 steps): 25 s on 4 vCPUs (Intel Xeon).", "revPBE single point with band energies, 2 runs (12 atoms, 4×4×4 k-mesh): 6 s (bands at 4 k-points) and 11 s (bands at 60 k-points) on 4 vCPUs (AMD EPYC).", "Together these used 5.1 vCPU-minutes."]}}